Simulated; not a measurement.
{"formula": "EuNbO3", "space_group": "Imma", "property": "relaxed structure and formation energy", "method": {"name": "r²SCAN", "program": "dft", "known_error": "On oxides and halides in our tests, it missed measured formation enthalpies by 0.07 eV per atom and volumes by 1% on average. Its competing phases and elements may have used any of our builds. Put on one zero, their energies agreed within 0.13 meV per atom in nine of ten, but about one magnetic run in fifty ended in another state."}, "notes": ["The hull is built from a list of measured and predicted phases of these elements, in the same method. Most of those were relaxed by a learned potential and then loosely by DFT, which in a few left the potential's cell as it was.", "In our tests the cohesive energies of 22 transition metals missed by 0.4 eV per atom on average, and a compound carries its elements' errors in proportion.", "The states at the Fermi level are averaged over about 0.1 eV.", "A label such as O1 counts that element's sites, in the structure's order.", "The formation energy is relative to distorted bcc Eu (antiferromagnetic in r²SCAN), bcc Nb and O₂ molecules.", "r²SCAN puts Eu's filled 4f levels too high, which narrows the gap of a compound of divalent Eu or closes it, and its volume can be 5% too small.", "Without a U, r²SCAN can turn an insulating oxide or halide with moments into a metal.", "r²SCAN can choose the wrong magnetic order in a metal."], "caution": "Some of these results are doubtful; see the notes after them.", "values": {"formation_energy_eV_per_atom": -3.06, "energy_above_hull_meV_per_atom": 22, "cohesive_energy_eV_per_atom": 6.49, "band_gap_eV": 0.0, "states_at_fermi_level_per_eV_per_atom": 0.33, "unenhanced_sommerfeld_coefficient_mJ_per_K2_per_mol_of_atoms": 0.78, "density_g_per_cm3": 7.51, "volume_Å3_per_atom": 12.96, "magnetic_order": "ferromagnetic", "kind_of_order_is_decided_in_this_method": false, "net_moment_μB_per_formula_unit": 6.81, "dimensions_of_bonding": 3, "is_polar": false, "nearest_neighbours_Å": {"Nb–O": 2.03, "Eu–O": 2.54}, "neighbours": {"Eu": "11 O at 2.54 to 3.05 Å [1 more O at 3.19 Å]", "Nb": "6 O at 2.03 Å [NbO₆ octahedron]", "O1": "2 Nb at 2.03 Å (159° apart) and 3 Eu (1 at 2.54 and 2 at 2.86 Å)", "O2": "2 Nb at 2.03 Å (165° apart) and 4 Eu (2 at 2.63 and 2 at 3.05 Å)"}, "shortest_distances_of_other_pairs_Å": {"Eu–Nb": 3.46, "Eu–Eu": 3.97, "Nb–Nb": 4.0}, "lowest_mixture_of_other_formulas": [{"formula": "Eu7Nb6O21", "space_group": "R-3", "share_of_atoms": 0.523, "formation_energy_eV_per_atom": -3.163, "structure_is_by_analogy": true}, {"formula": "EuNb2O4", "space_group": "Pbcm", "share_of_atoms": 0.323, "formation_energy_eV_per_atom": -2.871, "structure_is_by_analogy": true}, {"formula": "Eu3NbO6", "space_group": "P2_1/c", "share_of_atoms": 0.154, "formation_energy_eV_per_atom": -3.247, "structure_is_from": "the Materials Project"}], "energy_above_that_mixture_meV_per_atom": 22}, "measured": ["Measured at 300 K: a = 5.682 Å, b = 8.031 Å and c = 5.692 Å (Kususe et al., Journal of Solid State Chemistry, 2016; COD 1561461). The relaxed volume is 0.2% smaller. In the measured cell, the relaxed fractional coordinates put every atom within 0.23 Å of its measured place.", "The measured magnetic order of its Eu atoms is ferromagnetic (quoted by Djabri et al., 2020).", "A real order can be non-collinear, or repeat over a longer distance than any of the few arrangements that are calculated.", "Measured: volume 12.99 Å³/atom (300 K, diffraction).", "Measured: volume 12.92 Å³/atom (90 K, diffraction)."], "structure": {"cell": {"a": 5.668, "b": 7.99, "c": 5.722}, "sites": [["Eu", "4e", 0, 0.25, 0.4931], ["Nb", "4a", 0, 0, 0], ["O", "4e", 0, 0.25, 0.9363], ["O", "8g", 0.25, 0.0339, 0.25]], "relaxed_in": "r²SCAN", "before_relaxation": {"source": "a measured one from the Crystallography Open Database", "space_group": "Imma", "cell": {"a": 5.682, "b": 8.031, "c": 5.692}, "sites": [["Eu", "4e", 0, 0.25, 0.4986], ["Nb", "4a", 0, 0, 0], ["O", "4e", 0, 0.25, 0.976], ["O", "8g", 0.25, 0.018, 0.25]]}}, "notes_on_the_results": {"notes": ["DFT reaches this structure both by itself and after a learned potential has taken the relaxation's first steps. No distortion of lower symmetry was looked for, except any that an order of spins or orbitals brings, so the crystal may be unstable against one.", "Through its 11 O, Eu shares faces with 4 Eu and 6 Nb, edges with 2 Eu and 2 Nb, and corners with 10 Eu. Through its 6 O, Nb shares faces with 6 Eu, edges with 2 Eu, and corners with 6 Nb (Nb–O–Nb 159 to 165°).", "Another structure of this formula, one built by analogy in space group Pnma, lies 4 meV per atom below the crystal, which counts as a tie, and has nearly the same volume.", "The relaxed crystal is itself among the listed phases, one from the Materials Project, and the Materials Project or the COD lists a sample in its space group.", "The magnetic order is undecided, since the lowest states are too close to rank with confidence."]}, "run_times": {"relaxation_and_ground_state": ["r²SCAN single point, 6 runs (10 atoms, spin-polarised): from 9 s (6×6×6 k-mesh, light settings) to 28 s (4×4×4 k-mesh) on 4 vCPUs (AMD EPYC), summing to 93 s.", "r²SCAN single point, 12 runs (spin-polarised): from 8 s (20 atoms, 96 k-points, light settings) to 48 s (20 atoms, 432 k-points) on 16 vCPUs, summing to 3.6 min.", "r²SCAN relaxation, 6 runs (spin-polarised): from 11 s (10 atoms, 5×5×5 k-mesh, 5 steps) to 69 s (20 atoms, 432 k-points, 4 steps) on 16 vCPUs (AMD EPYC), summing to 2.9 min.", "r²SCAN single point with band energies (10 atoms, 864 k-points, bands at 244 k-points, spin-polarised): 24 s on 16 vCPUs (AMD EPYC).", "Together these used 1.9 vCPU-hours."]}}